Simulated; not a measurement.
{"material": "LaIrSi", "space_group": "P2_13 (198)", "method": "Plane-wave PAW DFT in our DFT code, on a perfect, fully ordered crystal, which may really be disordered, or stable only at another pressure or temperature. The main method, r²SCAN, relaxed it at 0 K within its space group, and searched its primitive cell for a lower electronic or magnetic state. Its Fermi surface is in r²SCAN, PBEsol, LAK (the meta-GGA of Lebeda, Aschebrock and Kümmel), HSE06 and r²SCAN with spin–orbit coupling, all from that structure and any moments, with no further search. Spin–orbit coupling is left out unless it's named. The interpolated bands were cut into sheets at a row of energies, for a thermal mean at 295 K, and Chambers's formula was summed over the electrons' semiclassical orbits on them, without magnetic breakdown. Except in any section on phonons, the scattering isn't calculated. Every state is assumed to have either the same mean free path λ or the same relaxation time, whose size then cancels from the weak-field Hall coefficient.", "definitions": "The Hall tensor R is that of E = (R B) × J, and is negative for electrons. Its mean is a third of its trace. The Hall density is 1/|eR|, from that mean, and counts the carriers only for a single round pocket. ρλ is the resistivity times an equal path, and its mean is that of the mean conductivity. The Hall mobility is the size of the mean R over the mean resistivity, so in an anisotropic metal it mixes directions. It's left out where the anisotropy is extreme, or puts it above the mobility for every choice of axes. The ballistic conductance is per area of the named plane. x lies along a, y in the plane of a and b, and z at right angles to both.", "tests": "Our tests, as shares of a Hall tensor's largest component (or of 0.5e-10 m³/C, if that is more), for assumed scattering: in the main method, finer meshes and sheets moved about 4,000 metals' tensors at 0 K by a median 0.3%, about one in 100 by over 10%, and the worst by 56%. Our own sum over the triangles stands in for the orbits where the usual sheets failed, where ρλ differs over tenfold between directions, or where the tensors at 0 and 295 K lie very far apart. In PBEsol, VASP with BoltzTraP2 repeated 131 cells of up to 8 atoms within a median 2.5% for equal paths and 5% for equal times, though a tenth were over about 20% off, and the worst 73%. The finer settings moved the mean transverse magnetoresistance at 100 T nm by a median 0.3% of itself and up to 20%, where it's over 0.001%. HSE06's k-mesh is twice as coarse as the others', and neither it nor the phonons' meshes were tested.", "lab_check": "Our Hall coefficients missed their lab check, which was fixed beforehand for equal paths. In 15 nonmagnetic compounds at room temperature, two of them silicides and none an aluminide, the main method's differed from the measured ones by a median 59%, with one sign wrong, and 5 of 14 elements' signs were wrong too. For equal times the compounds' differed by 57%, with no sign wrong. With the phonons' own scattering they differed by 39%, with no sign wrong, in the 14 that gave a value. Most of the measurements are of films or were read off figures, and three doubtful ones were left out. Other studies of three of our worst misses, which we looked for only afterwards, differ from those used by up to tenfold and lie nearer to ours, so these figures may overstate our errors up to twofold.", "with_the_phonons'_scattering": "Its phonons weren't calculated, so its stability is unchecked too.", "Hall_coefficient_at_295_K_for_assumed_scattering_1e-10_m3_C": {"r²SCAN": {"equal_mean_free_paths": 8.51, "equal_relaxation_times": 8.47}, "PBEsol": {"equal_mean_free_paths": 8.43, "equal_relaxation_times": 7.75}, "LAK": {"equal_mean_free_paths": 8.76, "equal_relaxation_times": 8.29}, "HSE06": {"equal_mean_free_paths": 9.15, "equal_relaxation_times": 6.84}, "r²SCAN with spin–orbit coupling": {"equal_mean_free_paths": 8.36, "equal_relaxation_times": 6.17}}, "its_mean_for_equal_paths": {"sign": "All 5 methods with a value have it positive, though they share that assumption.", "range_across_methods_1e-10_m3_C": 0.79, "as_percent_of_their_mean_size": 9.1}, "from_that_mean": {"r²SCAN": {"sign": "as of holes", "Hall_density_1e22_per_cm3": 0.733, "Hall_density_per_atom": 0.161, "Hall_mobility_for_each_nm_of_path_cm2_V_s": 2.53}, "PBEsol": {"sign": "as of holes", "Hall_density_1e22_per_cm3": 0.74, "Hall_density_per_atom": 0.163, "Hall_mobility_for_each_nm_of_path_cm2_V_s": 2.5}, "LAK": {"sign": "as of holes", "Hall_density_1e22_per_cm3": 0.712, "Hall_density_per_atom": 0.156, "Hall_mobility_for_each_nm_of_path_cm2_V_s": 2.58}, "HSE06": {"sign": "as of holes", "Hall_density_1e22_per_cm3": 0.682, "Hall_density_per_atom": 0.15, "Hall_mobility_for_each_nm_of_path_cm2_V_s": 2.64}, "r²SCAN with spin–orbit coupling": {"sign": "as of holes", "Hall_density_1e22_per_cm3": 0.746, "Hall_density_per_atom": 0.164, "Hall_mobility_for_each_nm_of_path_cm2_V_s": 2.26}}, "by_band_in_r²SCAN_for_equal_paths": {"about": "The bands near the Fermi level, upwards in energy, but for those with next to no part. Two that a screw axis sticks together on a face of the zone count as one.", "bands": [{"percent_of_the_conductivity": 18.3, "part_of_the_mean_Hall_coefficient_1e-10_m3_C": 5.29}, {"percent_of_the_conductivity": 42.5, "part_of_the_mean_Hall_coefficient_1e-10_m3_C": 8.75}, {"percent_of_the_conductivity": 39.2, "part_of_the_mean_Hall_coefficient_1e-10_m3_C": -5.52}]}, "magnetoresistance": {"about": "The rise of the resistivity in a field, in % and to no finer than 0.001, for equal paths. It depends only on the field times the path. A mean is over fields and currents along x, y and z. These values have no lab check.", "transverse_mean": {"r²SCAN": {"100 T nm": 0.79, "1000 T nm": 38.0}, "PBEsol": {"100 T nm": 0.91, "1000 T nm": 40.0}, "LAK": {"100 T nm": 0.75, "1000 T nm": 37.0}, "HSE06": {"100 T nm": 0.77, "1000 T nm": 37.0}, "r²SCAN with spin–orbit coupling": {"100 T nm": 1.0, "1000 T nm": 41.0}}, "longitudinal_mean": {"r²SCAN": {"100 T nm": 0.35, "1000 T nm": 8.9}, "PBEsol": {"100 T nm": 0.39, "1000 T nm": 9.3}, "LAK": {"100 T nm": 0.34, "1000 T nm": 8.7}, "HSE06": {"100 T nm": 0.35, "1000 T nm": 8.5}, "r²SCAN with spin–orbit coupling": {"100 T nm": 0.3, "1000 T nm": 5.8}}}, "Fermi_surface": {"r²SCAN": {"rho_lambda_1e-16_ohm_m2": 33.7, "mean_speed_1e5_m_s": 4.39, "ballistic_conductance_1e15_S_m2": {"(001)": 0.212, "(110)": 0.224, "(111)": 0.233}}, "PBEsol": {"rho_lambda_1e-16_ohm_m2": 33.7, "mean_speed_1e5_m_s": 4.01, "ballistic_conductance_1e15_S_m2": {"(001)": 0.212, "(110)": 0.223, "(111)": 0.232}}, "LAK": {"rho_lambda_1e-16_ohm_m2": 34.0, "mean_speed_1e5_m_s": 4.59, "ballistic_conductance_1e15_S_m2": {"(001)": 0.209, "(110)": 0.221, "(111)": 0.231}}, "HSE06": {"rho_lambda_1e-16_ohm_m2": 34.6, "mean_speed_1e5_m_s": 5.42, "ballistic_conductance_1e15_S_m2": {"(001)": 0.204, "(110)": 0.218, "(111)": 0.227}}, "r²SCAN with spin–orbit coupling": {"rho_lambda_1e-16_ohm_m2": 37.1, "mean_speed_1e5_m_s": 3.91, "ballistic_conductance_1e15_S_m2": {"(001)": 0.186, "(110)": 0.203, "(111)": 0.213}}}, "at_0_K": {"Hall_coefficient_1e-10_m3_C": {"r²SCAN": {"equal_mean_free_paths": 8.64, "equal_relaxation_times": 8.86}}, "largest_change_of_a_component_with_finer_meshes_and_sheets_in_r²SCAN": {"equal_mean_free_paths": {"1e-10_m3_C": 0.012, "percent_of_the_largest_component": 0.1}, "equal_relaxation_times": {"1e-10_m3_C": 0.013, "percent_of_the_largest_component": 0.1}}}, "copper_calculated_likewise": {"Hall_coefficient_at_295_K_1e-10_m3_C": {"with_the_phonons'_scattering": {"r²SCAN": -0.399, "PBEsol": -0.389, "RPBE": -0.477}, "equal_mean_free_paths": {"r²SCAN": -0.357, "PBEsol": -0.358, "LAK": -0.35, "HSE06": -0.375}, "equal_relaxation_times": {"r²SCAN": -0.452, "PBEsol": -0.453, "LAK": -0.444, "HSE06": -0.472}}, "transverse_magnetoresistance_at_100_T_nm_percent": {"r²SCAN": 0.027, "PBEsol": 0.027, "LAK": 0.027, "HSE06": 0.028}}, "structure_in_r²SCAN": {"conventional_cell": {"lengths_A": [6.4117, 6.4117, 6.4117], "angles_deg": [90.0, 90.0, 90.0]}, "primitive_vectors_A": [[6.4117, 0.0, 0.0], [0.0, 6.4117, 0.0], [0.0, 0.0, 6.4117]], "fractional_sites": [["La", 0.1125, 0.1125, 0.1125], ["La", 0.3875, 0.8875, 0.6125], ["La", 0.8875, 0.6125, 0.3875], ["La", 0.6125, 0.3875, 0.8875], ["Ir", 0.8243, 0.8243, 0.8243], ["Ir", 0.6757, 0.1757, 0.3243], ["Ir", 0.1757, 0.3243, 0.6757], ["Ir", 0.3243, 0.6757, 0.1757], ["Si", 0.4072, 0.4072, 0.4072], ["Si", 0.0928, 0.5928, 0.9072], ["Si", 0.5928, 0.9072, 0.0928], ["Si", 0.9072, 0.0928, 0.5928]]}, "run_times": ["r²SCAN relaxation of the crystal, with a search for lower electronic states, in our DFT code (12 atoms): 630 s on 32 vCPUs (Intel Xeon).", "r²SCAN Fermi sheets at 295 K, with their orbits in a magnetic field, in our DFT code (12 atoms): 47 s on 16 vCPUs (AMD EPYC).", "r²SCAN Fermi sheets at 0 K, with their orbits in a magnetic field, in our DFT code, 2 runs (12 atoms): 17 to 152 s each on 16 vCPUs (AMD EPYC, Intel Xeon).", "PBEsol Fermi sheets at 295 K, with their orbits in a magnetic field, in our DFT code (12 atoms): 39 s on 16 vCPUs (AMD EPYC).", "LAK Fermi sheets at 295 K, with their orbits in a magnetic field, in our DFT code (12 atoms): 50 s on 16 vCPUs (AMD EPYC).", "HSE06 Fermi sheets at 295 K, with their orbits in a magnetic field, in our DFT code (12 atoms): 113 s on 16 vCPUs (Intel Xeon).", "r²SCAN with spin–orbit coupling Fermi sheets at 295 K, with their orbits in a magnetic field, in our DFT code (12 atoms): 114 s on 16 vCPUs (AMD EPYC)."]}